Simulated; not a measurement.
{"formula": "SrNi3Zn2", "space_group": "P6/mmm", "property": "Bader charges", "method": {"name": "r²SCAN, with Bader's analysis of the density", "program": "our DFT code", "known_error": "In our tests on over 100 crystals, our DFT code's and VASP's mean charges of an element differed by 0.01 e in the median, and by about 0.3 e at most, in perchlorates, where our DFT code's match a calculation with all the electrons."}, "notes": ["A Bader charge is not an oxidation state: in a salt it's usually smaller, and in an alloy it also counts how the atoms share the space.", "Our own script averages the atoms' charges, and gives any maximum of the density on a bond between two like atoms of a non-metal or metalloid to those atoms.", "Electrons between the atoms, as in an electride, count as an atom's unless the density has a maximum there."], "structure": {"cell": {"a": 5.265, "c": 3.832}, "sites": [["Sr", "1a", 0, 0, 0], ["Ni", "3g", 0.5, 0, 0.5], ["Zn", "2c", "1/3", "2/3", 0]], "relaxed_in": "r²SCAN", "starting_structure": "a calculated one from the Open Quantum Materials Database"}, "values": {"mean_charges_e": {"Sr": 1.31, "Ni": -0.41, "Zn": -0.04}, "mean_basin_volumes_Å3": {"Sr": 17.2, "Ni": 15.7, "Zn": 13.9}}, "ground_state": {"method": "r²SCAN", "program": "our DFT code", "energy_above_hull_meV_per_atom": 8, "magnetic_order": "none"}, "run_times": {"this_property": ["Our DFT code, r²SCAN single point with Bader charges (6 atoms, 1,300 k-points): 15 s on 4 vCPUs (AMD EPYC)."]}}